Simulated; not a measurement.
{"formula": "RbKIrF6", "space_group": "P312", "property": "relaxed structure and formation energy", "method": {"name": "r²SCAN", "program": "Our DFT code, and our DFT code for spin–orbit coupling, in r²SCAN's locally collinear form", "known_error": "On oxides and halides in our tests, it missed measured formation enthalpies by 0.07 eV per atom and volumes by 1% on average. Its competing phases and elements may have used any of our builds. Put on one zero, their energies agreed within 0.13 meV per atom in nine of ten, but about one magnetic run in fifty ended in another state."}, "notes": ["A learned potential took the relaxation's first steps, and DFT finished it. No distortion of lower symmetry was looked for, except any that an order of spins or orbitals brings, so the crystal may be unstable against one.", "The values with spin–orbit coupling rest on a further run, with no atom moved and the spins started along c. All the others leave it out. In our tests on six compounds, our DFT code and VASP differed by 0.01 eV per atom on average in the coupling's effect on the formation energy.", "The hull is built from a list of measured and predicted phases of these elements, in the same method. Most of those were relaxed by a learned potential and then loosely by DFT, which in a few left the potential's cell as it was.", "In our tests the cohesive energies of 22 transition metals missed by 0.4 eV per atom on average, and a compound carries its elements' errors in proportion.", "The formation energy is relative to bcc Rb, bcc K, fcc Ir and F₂ molecules.", "Our list of phases has no other structure of this formula, so none was compared.", "Its gap is called direct or indirect in the zone of the magnetic cell, which is twice as large as the crystal's primitive cell and folds its bands.", "The magnetic orders were compared without spin–orbit coupling, which is strong on Ir, and can change which is lowest.", "r²SCAN can choose the wrong magnetic order, or give one to a crystal that really has none."], "caution": "Some of these results are doubtful; see the notes after them.", "values": {"formation_energy_eV_per_atom": -2.373, "energy_above_hull_meV_per_atom": 57, "cohesive_energy_eV_per_atom": 3.93, "band_gap_eV": 0.65, "gap_is_direct": true, "least_direct_gap_eV": 0.65, "density_g_per_cm3": 3.93, "volume_Å3_per_atom": 20.25, "magnetic_order": "antiferromagnetic", "kind_of_order_is_decided_in_this_method": false, "net_moment_μB_per_formula_unit": 0.0, "formation_energy_with_spin_orbit_eV_per_atom": -2.412, "band_gap_with_spin_orbit_eV": 0.85, "dimensions_of_bonding": 3, "is_polar": false, "nearest_neighbours_Å": {"Ir–F": 1.95, "K–F": 2.61, "Rb–F": 2.84}, "neighbours": {"Rb": "6 F at 2.84 Å [RbF₆ octahedron, angles 78 to 102°]", "K": "6 F at 2.61 Å", "Ir": "6 F at 1.95 Å [IrF₆ octahedron]", "F": "1 Ir at 1.95 Å, 1 K at 2.61 Å and 1 Rb at 2.84 Å"}, "shortest_distances_of_other_pairs_Å": {"K–Ir": 3.6}, "lowest_mixture_of_other_formulas": [{"formula": "K2IrF6", "space_group": "P-3m1", "share_of_atoms": 0.5, "formation_energy_eV_per_atom": -2.426, "structure_is_from": "the Materials Project"}, {"formula": "Rb2IrF6", "space_group": "P-3m1", "share_of_atoms": 0.5, "formation_energy_eV_per_atom": -2.434, "structure_is_from": "the Materials Project"}], "energy_above_that_mixture_meV_per_atom": 57}, "structure": {"cell": {"a": 6.235, "c": 5.413}, "sites": [["Rb", "1a", 0, 0, 0], ["K", "1d", "1/3", "2/3", 0.5], ["Ir", "1f", "2/3", "1/3", 0.5], ["F", "6l", 0.4092, 0.0769, 0.7053]], "relaxed_in": "r²SCAN", "before_relaxation": {"source": "a calculated one from the Alexandria database", "space_group": "P312", "cell": {"a": 6.337, "c": 5.379}, "sites": [["Rb", "1a", 0, 0, 0], ["K", "1d", "1/3", "2/3", 0.5], ["Ir", "1f", "2/3", "1/3", 0.5], ["F", "6l", 0.4091, 0.0762, 0.7073]]}}, "notes_on_the_results": {"notes": ["The lowest orders that were compared lie within 1 meV per magnetic atom of each other, so in this method the crystal would order only below about 10 K, if at all, unless other pairs of spins couple more strongly.", "The magnetic order is undecided, since the lowest states are too close to rank with confidence.", "The gap depends on the order: in r²SCAN and on the same k-points, another state, with a net moment of 1.0 μB per formula unit, has a gap that is 0.08 eV narrower.", "Without a U, the gap in r²SCAN of a compound with moments on an open d shell can be several times too narrow.", "Spin–orbit coupling takes its largest spin moment from 0.53 to 0.06 μB.", "The two runs' gaps are 0.87 eV with the coupling and 0.67 eV without it, and the gap that is given adds that change to the ground state's own.", "With spin–orbit coupling, Ir's spin density can point many ways within each atom, and r²SCAN has no unique form for that. The run with it takes the locally collinear form, which follows the spin's direction at each point. The gap and Ir's spin can depend strongly on that choice, and on the code. The projected form, which is our DFT code's default and takes only the spin along one axis, tends to give narrower gaps, and the multicollinear form wider ones. None is known to be the most accurate. We haven't tested this form's energies or densities of states against another code."]}, "run_times": {"relaxation_and_ground_state": ["The learned potential PET-MAD, first guess at the structure, which DFT may not use (9 atoms): 11 s on 4 vCPUs (AMD EPYC).", "Our DFT code, r²SCAN single point, 7 runs: from 10 s (9 atoms, 150 k-points, light settings) to 28 s (9 atoms, 288 k-points, spin-polarised) on 4 vCPUs (Intel Xeon), summing to 2.5 min.", "Our DFT code, r²SCAN single point, 3 runs (18 atoms, spin-polarised): from 12 s (96 k-points, light settings) to 29 s (144 k-points) on 16 vCPUs (Intel Xeon), summing to 66 s.", "Our DFT code, r²SCAN relaxation (9 atoms, 150 k-points, spin-polarised, 6 steps): 10 s on 16 vCPUs (Intel Xeon).", "Our DFT code, r²SCAN single point with band energies, 2 runs (18 atoms, 144 k-points, spin-polarised): 40 s (bands at 33 k-points) and 67 s (bands at 113 k-points) on 16 vCPUs (Intel Xeon).", "Our DFT code, r²SCAN single point with band energies (18 atoms, 32 k-points, bands at 10 k-points, spin-polarised): 10 s on 16 vCPUs (Intel Xeon).", "Our DFT code, r²SCAN+SOC single point with band energies (18 atoms, 32 k-points, bands at 10 k-points, with a search for the band edges over many further k-points): 31 s on 16 vCPUs (AMD EPYC).", "Together these used 70 vCPU-minutes."]}}